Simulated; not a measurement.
{"film": "amorphous In–Ga–Zn oxide (In:Ga:Zn = 2:3:1)", "defect": "one added H", "series": "Added H atoms in amorphous In–Ga–Zn oxide (In:Ga:Zn = 2:3:1), from site to site", "method": "Plane-wave PAW DFT in our DFT code, at the one k-point (¼, ¼, ¼) and at the film's own fixed lattice. r²SCAN found the structures, with the middle of a smooth cutoff at 330 eV in the searches and then at 540 eV. HSE06, DD-PBE0 and HISS are single points at those structures, at 510 eV. DD-PBE0 has 1/ε∞ = 0.282 of exact exchange, by the film's calculated ε∞, and HISS is a double range-separated hybrid. An even number of electrons was relaxed without spin, and then tested for a lower magnetic state in r²SCAN, but in the hybrids only at saddles with a narrow gap. \"HSE06, relaxed\" is no single point, but has each structure converged again in HSE06. At each charge DFT relaxed starting structures about the site, and for a full shell that stayed there a learned potential proposed more. The lowest form at the site was taken, which needn't be the lowest in the cell. Where hops were searched, it then settled, step by step, into any lower minimum that it reaches with its electrons kept, either over less than 0.2 eV or, if that minimum is no hop away, by a way no higher than its lowest hop. Values are for the settled form unless they say otherwise. H was searched throughout one sphere, of radius 3.5 Å about an O, so its forms lie at different places. At +1 it's a hydroxyl. At −1 it was searched as H⁻ on metal, and separately as a hydroxyl beside two electrons that metals trap within 4.2 Å of the H, and a level takes the lower of those in each method unless it says otherwise. That second search mostly began by drawing two metals together as the O between them made way. It had no learned potential, hops or settling, so how fast its form arises is unknown, and charge 0 wasn't started from it. A formation energy has the Fermi level at the conduction edge, counts O from ½O₂ and H from ½H₂ at rest, and has Kumagai and Oba's correction for a charge's images. A level (q/q′) is the Fermi level at which those charges tie. Levels are counted from the same method's conduction edge in the perfect cell, with its atoms at rest, so a negative one is in the gap and a positive one in the band. That edge is at Γ, from a 2×2×2 mesh. Electrons that spread over more than a quarter of the atoms are the band's, and give no value. Atoms' shares and charges, lengths and harmonic wavenumbers are r²SCAN's. A free energy adds the ideal gas and three modes for each atom that comes or goes, and no other change in the film's vibrations or edges. To see whether the glass itself had relaxed, each full shell's form was undone, with any missing O put back in the best of up to 25 holes. A form one hop away wasn't, and may include such a gain. It's the end of one of the lowest few hops, and others may end lower. In, Ga and Zn count as bonded to O within 2.65, 2.35 and 2.5 Å, and to H within 2.45, 2.2 and 2.25. A bond to O is broken or made if it passes that by 0.15 Å on both sides. Coordinates are in Å from the O, the vacant site, the H or the middle of two H.", "film's_making": "The film is modelled by 8 cubic, periodic and stoichiometric cells of 174 atoms, with no surface and no hydrogen of their own. A learned potential cooled each from a melt, at 10 K/ps from 1,900 to 700 K, at no pressure. r²SCAN relaxed the cells to zero pressure, though a cube keeps a shear stress of about 1 GPa, and aged them: it put a vacancy (neutral, and +2) or a proton at each O, or a hydride beside each metal atom, relaxed, undid that and relaxed again, and kept any form that was over 0.04 eV lower with no O–O or metal–metal bond. A wider search can still find lower ones. A sputtered or ALD film isn't made so, and its structure may differ.", "known_errors": "At 34 sites r²SCAN's search was repeated with twice the effort and another seed. Of their 60 forms, 49 kept their energy within 0.05 eV. Seven came out lower, by up to 0.4 eV (about 30% of r²SCAN's gap), and four higher, by up to 0.75. Forms in five compositions were relaxed again in cells eight times as large, in r²SCAN at the lower cutoff and with no new search. Some bare vacancies then gave their electrons to the band, and fell by 0.4 to 1.5 eV (30% of r²SCAN's gap or more), so the small cell can hold forms that a film wouldn't. They were all three neutral ones whose filled level lay within 0.3 eV of the conduction edge, three of 13 from there to 0.7, and seven of nine at +1 within 0.6, but none of 13 deeper forms. With electrons kept at the defect, 39 levels moved by 0.05 eV (root mean square; 4% of that gap), and 81 formation energies by 0.06, but 20 others, in which more than five atoms move over 0.5 Å, by 0.18 (15%). At the same structures, 16 r²SCAN levels differed in VASP by 0.04 eV, and 40 formation energies by 0.07 (root mean squares; 3 and 5% of the gap). From each method's conduction edge, 29 levels lay on average 0.57 eV higher in r²SCAN than in the RPA with G₀W₀'s edge, and 0.40 higher in HSE06 (19 and 14% of G₀W₀'s gap). DD-PBE0's and HISS's differed from the RPA's by 2 and 5% of it (root mean squares), though their gaps are 17% wider. Those tests were made before the hydroxyl was searched at −1. With about twice the starts its energy stayed within 0.05 eV at 17 of 24 sites, fell at six, by up to 0.3 eV (about 25% of r²SCAN's gap), and rose at one, by 0.4. A site then also starts from the whole cell's other minima, which lowered about one in eight, by a median of 0.3 eV and up to 1.2. Others may be missed by as much. In cells eight times as large, 20 forms with two electrons trapped beside one H were relaxed again too. Five of the nine whose filled level lay over r²SCAN's conduction edge or within 0.3 eV of it gave them to the band, but none of 11 deeper ones. With their electrons kept, their levels moved by 0.05 eV (root mean square; 3% of r²SCAN's gap). With the hydroxyl, 13 r²SCAN levels differed in VASP by 0.02 eV (2% of the gap), and 11 lay on average 0.57 eV over the RPA's, HSE06's 0.36 over, DD-PBE0's 0.04 under and HISS's 0.06 over (19, 12, 1 and 2% of G₀W₀'s gap). The correction for images puts its whole charge at the H, which by a model of two point charges lowers its level by about 0.02 eV.", "lab_check": "We found no measured thermodynamic level or formation energy of this defect in an amorphous film, so those and their trends with composition are unchecked. r²SCAN and HSE06 make H a shallow donor in crystalline ZnO, In₂O₃ and β-Ga₂O₃, as H or muonium is observed to be, while DD-PBE0 and HISS put its (+1/−1) level 0.3 eV under β-Ga₂O₃'s conduction edge. In dense amorphous InGaZnO₄ each method makes the lowest H⁺ stabler than the lowest H⁻ up to the conduction edge, in all eight cells, and in HSE06 no neutral atom was stable at any of 58 sites, as measured carriers and muons imply. A hydroxyl beside two trapped electrons, which was searched after that check, is stabler than the cell's lowest H⁺ at the edge in one of them in DD-PBE0 and HISS, and in none in r²SCAN or HSE06. With no bar set, H⁻'s filled level there (at the 50 or so sites where it stood out from the valence band) was on average 27% shallower in HSE06 than a measured state that grows with H but may be OH's, and 3 to 6% deeper in HISS and DD-PBE0. Five of hydrogen's harmonic wavenumbers in crystalline ZnO and In₂O₃ were 5.3% from measured ones in r²SCAN (root mean square, with the stretches' anharmonicity taken out), which just misses our bar of 5%. HSE06's gap of amorphous InGaZnO₄ is 21% under measured ones, and DD-PBE0's and HISS's are 8 to 9% over.", "cell": {"atoms": "In24 Ga36 Zn12 O102", "side_Å": 12.98, "film's_density_g/cm³": 5.81}, "site": "cell 2, site 117, an O that was chosen at random, apart from its cell's others", "cell's_gap_eV": {"r²SCAN": 1.59, "HSE06": 2.67, "DD-PBE0": 3.68, "HISS": 3.64, "HSE06, relaxed": 2.68}, "calculated_static_permittivity_in_the_correction": 12.9, "charges": [{"charge": "+1", "starting_structures": "62, of which 10 went to another place or bonding", "hydrogen_is": "a hydroxyl", "hydrogen": [{"nearest_O_Å": 0.983, "next_O_Å": 1.9, "between_those_O_Å": 2.79, "nearest_O's_metals": "Ga at 1.91 Å (4 O), Ga at 1.98 Å (5 O), In at 2.50 Å (6 O)", "Bader_charge_e": 0.64}], "from_the_chosen_site_Å": 1.1, "film's_change": {"furthest_move": "O by 0.56 Å", "move_over_0.5_Å": "1 O", "bonds_broken": "1 In–O"}, "atoms_within_3.5_Å_xyz": "H 0.00 0.00 0.00; O -0.95 -0.11 -0.21; O 1.64 -0.75 0.61; Ga -1.18 -1.56 -1.43; O -0.49 0.41 2.37; Ga -2.14 0.09 1.36; O 0.89 1.09 -2.19; Ga 1.85 -1.85 -0.89; Ga 1.06 -0.87 2.42; O 0.47 -1.82 -2.13; In -2.32 1.36 -1.71; O -1.23 2.89 -0.91; O 0.03 -2.40 2.25; Ga 0.53 2.04 2.66; Zn 3.38 0.11 0.84; O -3.40 0.75 0.08; O 2.01 0.98 2.68", "H's_wavenumbers_cm⁻¹": [3395, 1130, 751], "formation_energy_eV": {"r²SCAN": -0.81, "HSE06": -0.62, "DD-PBE0": -0.2, "HISS": -0.24, "HSE06, relaxed": -0.59}, "of_which_the_images'_correction_in_r²SCAN_eV": 0.11, "to_add_for_a_free_energy_eV": {"for its H, against 0.05 bar of H₂": {"100 °C": 0.44}}}, {"charge": "0", "searched_without": "any start from the hydroxyl beside trapped electrons, which with one electron may be a form too, and the lowest", "starting_structures": "2, of which 2 gave electrons to the conduction band", "no_form": "r²SCAN found none here, and the hybrids weren't tried."}, {"charge": "−1", "searched_as": "H⁻ on metal", "starting_structures": "45, of which 9 went to another place or bonding and 10 gave electrons to the conduction band", "hydrogen_is": "H on metal", "hydrogen": [{"nearest_O_Å": 2.418, "its_metals": "Zn at 1.62 Å (3 O), Ga at 1.87 Å (5 O)", "Bader_charge_e": -0.48}], "from_the_chosen_site_Å": 3.32, "film's_change": {"furthest_move": "O by 1.25 Å", "move_over_0.5_Å": "2 O and 1 Zn", "bonds_broken": "1 In–O and 3 Zn–O", "bonds_made": "2 Ga–O and 1 Zn–O"}, "atoms_within_3.5_Å_xyz": "H 0.00 0.00 0.00; Zn 0.01 -0.51 -1.54; Ga -0.55 1.77 0.21; Zn -0.13 -2.11 0.84; O 1.26 1.94 0.71; O -2.28 0.90 0.00; O -0.03 -2.40 -1.11; O 1.57 -1.16 1.84; Ga 2.26 0.58 1.57; O 0.06 2.23 -1.75; O -1.25 -1.29 2.20; O 1.88 -0.35 -2.17; Ga -2.44 0.01 1.68; In 2.14 1.66 -1.30; O -1.20 1.63 2.24; O -1.44 -0.03 -2.73; O 3.27 0.34 -0.01", "H's_wavenumbers_cm⁻¹": [1612, 969, 773], "highest_filled_Kohn–Sham_level_with_over_8%_on_H,_where_near_or_over_the_valence_edge_eV": {"r²SCAN": -1.2, "HSE06": -2.14, "DD-PBE0": -3.12, "HISS": -2.98, "HSE06, relaxed": -2.15}, "formation_energy_eV": {"r²SCAN": 1.26, "HSE06": 1.09, "DD-PBE0": 0.67, "HISS": 0.8, "HSE06, relaxed": 1.05}, "of_which_the_images'_correction_in_r²SCAN_eV": 0.11, "to_add_for_a_free_energy_eV": {"for its H, against 0.05 bar of H₂": {"100 °C": 0.32}}}, {"charge": "−1", "searched_as": "a hydroxyl beside two trapped electrons", "starting_structures": "96, of which 51 gave electrons to the conduction band and 4 went to another place or bonding", "hydrogen_is": "a hydroxyl", "hydrogen": [{"nearest_O_Å": 0.99, "next_O_Å": 1.62, "between_those_O_Å": 2.58, "nearest_O's_metals": "Ga at 1.86 Å (4 O), Ga at 2.18 Å (5 O)", "Bader_charge_e": 0.63}], "trapped_electrons": {"of_the_highest_filled_level": "In with 4 O has 21% (and gains 0.58 e), Ga with 4 O has 17% (and gains 0.49 e)", "closest_of_those_metals": "In–Ga at 2.83 Å, against 3.38 in the perfect film"}, "from_the_chosen_site_Å": 2.49, "film's_change": {"furthest_move": "O by 1.64 Å", "move_over_0.5_Å": "1 O", "bonds_broken": "3 Ga–O", "bonds_made": "2 Ga–O"}, "atoms_within_3.5_Å_xyz": "H 0.00 0.00 0.00; O -0.07 -0.30 0.94; O -0.43 0.53 -1.47; O -0.22 -2.39 -0.80; Ga 1.40 -0.65 2.02; Ga -1.15 2.14 -0.88; Ga -0.99 -2.28 0.85; O 2.48 1.14 -0.30; O -1.94 1.96 0.76; In -1.40 -1.12 -2.23; In 1.51 0.93 -2.28; O 0.52 2.94 -0.92; In -0.32 1.93 2.46; Ga 1.75 2.62 0.66; O 0.58 -2.44 2.08; O 1.75 -1.16 -2.72; O -2.00 -1.60 2.39; O -2.88 -1.82 -0.80", "H's_wavenumbers_cm⁻¹": [3177, 1071, 916], "trapped_electrons'_Kohn–Sham_level_eV": {"r²SCAN": -0.14, "HSE06": -0.64, "DD-PBE0": -1.5, "HISS": -1.06, "HSE06, relaxed": -0.8}, "formation_energy_eV": {"r²SCAN": 1.44, "HSE06": 1.32, "DD-PBE0": 0.95, "HISS": 1.22, "HSE06, relaxed": 1.25}, "of_which_the_images'_correction_in_r²SCAN_eV": 0.11, "to_add_for_a_free_energy_eV": {"for its H, against 0.05 bar of H₂": {"100 °C": 0.44}}, "relaxed_at_+1,_in_r²SCAN_at_the_lower_cutoff": {"over_the_form_given_at_+1_eV": 0.36, "film's_furthest_atom_from_its_first_place_Å": 0.26}}], "level_(+1/−1)_from_the_conduction_edge_eV": {"r²SCAN": 1.04, "HSE06": 0.85, "DD-PBE0": 0.43, "HISS": 0.52, "HSE06, relaxed": 0.82}, "that_level_with_each_form_at_−1_eV": {"searched as H⁻ on metal": {"r²SCAN": 1.04, "HSE06": 0.85, "DD-PBE0": 0.43, "HISS": 0.52, "HSE06, relaxed": 0.82}, "searched as a hydroxyl beside two trapped electrons": {"r²SCAN": 1.12, "HSE06": 0.97, "DD-PBE0": 0.57, "HISS": 0.73, "HSE06, relaxed": 0.92}}, "stable_charge_at_the_conduction_edge,_before_any_hop": {"r²SCAN": "+1", "HSE06": "+1", "DD-PBE0": "+1", "HISS": "+1", "HSE06, relaxed": "+1"}, "those_methods_agree_on_it": true, "notes": ["In the second form at −1, in r²SCAN, the highest filled level lies over the conduction edge or within 0.3 eV of it, so in a larger cell the band may take its electrons."], "note_on_the_runs": "A run of rough relaxations has up to four, with the time of all and the steps of the longest.", "run_times": ["rough r²SCAN relaxations of a search, in our DFT code, 59 runs (174 to 175 atoms): 63 to 3,517 s each on 4 vCPUs (AMD EPYC, Intel Xeon).", "relaxations with a learned potential, and not DFT, 2 runs (175 atoms): 7 to 8 s each on one shared H100.", "r²SCAN relaxation and single point, in our DFT code, 4 runs (174 to 175 atoms): 303 to 441 s each on 8 vCPUs (Intel Xeon).", "single points in HSE06, DD-PBE0, HISS, with the search for lower states, in our DFT code, 3 runs (175 atoms): 52 to 62 s each on one H100.", "HSE06 relaxation and single point, in our DFT code, 3 runs (175 atoms): 25 to 38 s each on one H100.", "r²SCAN force constants by finite differences, in our DFT code, 3 runs (175 atoms): 276 to 628 s each on 8 vCPUs (Intel Xeon).", "the molecule H₂ in each method, in our DFT code (2 atoms): 59 s on one H200.", "single points in HSE06, DD-PBE0, HISS, with the search for lower states, in our DFT code (174 atoms): 1,868 s on 16 vCPUs (Intel Xeon).", "HSE06 relaxation and single point, in our DFT code (174 atoms): 1,232 s on 16 vCPUs (Intel Xeon).", "single points in r²SCAN, HSE06, DD-PBE0, HISS, with the search for lower states, in our DFT code (174 atoms): 2,889 s on 32 vCPUs (AMD EPYC).", "single points in HSE06, with the search for lower states, in our DFT code (174 atoms): 39 s on one H100."]}